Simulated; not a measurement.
{"property": "capture of carriers at a defect's level", "host": "crystalline InGaZnO₄, with Ga and Zn ordered in rows", "formula": "InGaZnO4", "space_group": "P2/m", "defect": "Au on a site of Ga", "symbol": "Au_Ga", "level": "(+1/0)", "series": ["Capture at the levels of Au_Ga in crystalline InGaZnO₄, with Ga and Zn ordered in rows", "Capture at the (+1/0) level of Au_Ga in crystalline InGaZnO₄, with Ga and Zn ordered in rows, alone and with a neighbouring defect", "Capture at the (+1/0) level of defects on a site of Ga in crystalline InGaZnO₄, with Ga and Zn ordered in rows", "Capture at the (+1/0) level of Au on a cation's site, in several hosts"], "method": "Every value is calculated by DFT, and not measured, in our plane-wave PAW DFT code. Each is under its method's name: the screened hybrid HSE06; DD-r²SCAN, which is r²SCAN with a share of 1/ε∞ = 0.247 of unscreened exact exchange; the middle-range hybrid HISS; or plain r²SCAN, whose gap is too narrow. The cell has 168 sites, on r²SCAN's lattice, with one mean-value k-point and smooth cutoffs centred on 510 eV (HSE06 and HISS) and 540 eV (DD-r²SCAN and r²SCAN). Each charge's start came from a search of many sites, shapes and spins in r²SCAN and HSE06. HSE06 relaxed those starts. To find two states that a downhill path joins, one charge's structure is then given the other charge and relaxed. Each method relaxed both states at those spins, and followed each along the line through the minima, with closed shells kept unpolarised. Lower electronic states were searched for at both minima's structures, and not at the other points. The points take a looser SCF tolerance than the default, which moved a test's energy by under 0.2 meV. Where the carrier leaves its orbital on the defect, the difference of the two curves is extended as a straight line. Levels have Kumagai and Oba's correction (Phys. Rev. B 89, 195205), and count from that method's own band edges. The ions beyond the cell are added, as a second vibration that a point charge displaces, to the relaxation energies, Huang–Rhys factors, light, barriers and cross-sections. Cross-sections follow Alkauskas, Yan and Van de Walle (Phys. Rev. B 90, 075202), on each method's anharmonic curves. All take HSE06's electron–phonon coupling with the bands within 26 meV of the edge, uncorrected for the cell's charge, and a point charge's Sommerfeld factor at HSE06's harmonic mean mass. That analysis is by our own code. There is no spin–orbit coupling, dispersion term, vibrational entropy or narrowing of the gap by vibrations.", "lab_check": {"result": "This kind missed most of the marks that were set before it was compared with measurements. Only its levels passed. The figures are HSE06's, mostly for Si, Ge and GaN, and no gate oxide or silicon nitride was checked.", "levels": "Passed in HSE06 and DD-r²SCAN, and missed in the other two. 55 of 57 were found, and missed by 0.13 eV on average (10% of the gap), and by up to 0.67. DD-r²SCAN's missed by 0.13, HISS's by 0.18 and r²SCAN's by 0.28. Differences within a host missed by 0.14 eV, which is 90% of their mean size, though those over 0.2 eV had the right sign in 93% of pairs. The only three in oxides (Ga₂O₃ and ZnO) were all about 0.4 eV too shallow (34 to 71% of their depth). HSE06's gaps of GaN and AlN are 8% too narrow, and the other hybrids' 5 to 16% too wide. Oxides' gaps may be further off.", "relaxation_energies": "Missed. 20 were too large by 0.17 eV on average (53% of the measured mean), as an offset and not a factor, and the other hybrids' were larger still. In GaN about 0.07 eV of that comes from how the measured ones are defined. Changes within a host were good to 28%, and those over 0.1 eV had the right sign in 96% of pairs. Ten phonon energies were 37% too low, largely as they leave out the ions beyond the cell.", "light": "Missed. All 16 energies were too low, by 0.45 eV on average (17%; DD-r²SCAN's missed by 12% and HISS's by 11%) and by up to 1.3 in ZnO, though changes over 0.2 eV within a host all had the right sign. Ten widths in GaN were within 11% on average, but their order was unreliable.", "cross_sections": "Missed badly. 30 of 44 got a value. The 16 that release under three times their relaxation energy were off by a median factor of 10, and by up to 10⁵. The other 14 were off by a median factor of about 6,000, and by up to 10¹⁰ or more, nearly all too low, as were all 7 at attractive centres.", "barriers": "Missed. The cross-sections' own had a value for only 11, which missed by 0.02 eV on average, or as much as their size. Of the 16 classical barriers on the curves, 8 were under 0.1 eV, and the rest were 0.12 to 2.3 eV. So a high barrier or a small cross-section here doesn't show that the real capture is slow."}, "known_error": "A random sample, of 69 levels of 25 defects, was repeated in HSE06 in a cell about twice as large, at one k-point. In gaps over 2 eV the levels moved by 0.3% of the gap on average, the relaxation energies by 1.5% of their mean and the barriers by 5% of theirs. In narrower gaps those were 1.3%, 7% and 27%, the last mostly in a few cases. Cross-sections typically moved under twofold, but at worst by over 10⁵ (in Ge). By the later, fuller set of those repeats, about one in nine distances between the minima, and one in seven Huang–Rhys factors, moved by 10% or more. Searching 26 crossings in all coordinates changed their barriers by about 20% of their mean, and lowered 5 by over 0.1 eV. In a small cell, VASP's HSE06 repeated 172 sums of the two relaxation energies to 0.3% of their mean in the wider gaps, and to 0.5% in the narrower. In one more it ended in another electronic state, and was 55% higher. A barrier that rests on an extended curve is rough. Searching 47 defects again, with three times the random moves, found a state that was over 0.1 eV lower at 5 of their 154 stable charges (3%), all in oxides.", "definitions": "Q is the mass-weighted distance along the straight line from the higher charge's minimum (x = 0) to the lower's (x = 1). A charge's relaxation energy is its energy at the other's structure above its own minimum. Its phonon energy is from the cell's curvature along Q about that minimum, and its Huang–Rhys factor counts the phonons in its relaxation. A barrier on the curves is the least classical energy at which the two states meet, with the carrier at its band's edge. Tunnelling or a crossing off the line can make a real activation energy far lower, and a repulsive centre's field adds to it. Marcus's is (released − λ)²/4λ, for the mean relaxation energy λ, where the two are within twofold. A capture is inverted if it releases more than the final charge's relaxation energy. Light's energies are vertical ones, between the level and that band's edge. They're given where they lie in the gap and both charges keep the carrier on the defect, and don't show that it glows. A width is at half height, for a Gaussian. It takes one vibration along the line for all those in the cell, and so is narrower than they would give wherever soft and stiff ones both take part. A cross-section is for direct capture by many phonons alone, into one final structure, and is the coefficient over √(3kT/m), with the density-of-states mass. It leaves out capture through excited or hydrogen-like states, other vibrations, Auger capture and light, so a real one can be far larger. The carrier is taken to be in its band, though many oxides trap holes by themselves. A host's atom between the sites, with an empty site beside it, has sometimes just swung aside by about 1 Å, with its bonds whole. A small v is a vacancy.", "band_gap_eV": {"HSE06": 3.02, "DD-r²SCAN": 4.08, "HISS": 4.04, "r²SCAN": 1.79}, "level_above_valence_band_eV": {"HSE06": 0.69, "DD-r²SCAN": 1.23, "HISS": 1.09, "r²SCAN": 0.02}, "distance_between_the_minima_u½Å": {"HSE06": 2.52, "DD-r²SCAN": 2.6, "HISS": 2.78, "r²SCAN": 2.25}, "longest_move_of_an_atom_Å": {"HSE06": 0.19, "DD-r²SCAN": 0.15, "HISS": 0.16, "r²SCAN": 0.18}, "part_of_each_relaxation_energy_from_ions_beyond_the_cell_eV": 0.26, "states": [{"charge": 1, "net_spin_μB": 1, "structure_in_HSE06": "One Au lies on a 5-fold site of Ga, with 5 O at 1.98 to 2.24 Å.", "relaxation_is_a_rough_one_from_an_extended_curve_in": "r²SCAN", "relaxation_energy_eV": {"HSE06": 0.82, "DD-r²SCAN": 0.89, "HISS": 0.96, "r²SCAN": 0.48}, "phonon_energy_meV": {"HSE06": 28, "DD-r²SCAN": 27, "HISS": 26, "r²SCAN": 26}, "Huang_Rhys_factor": {"HSE06": 24.0, "DD-r²SCAN": 27.0, "HISS": 30.0, "r²SCAN": 12.0}}, {"charge": 0, "net_spin_μB": 0, "structure_in_HSE06": "One Au lies 0.37 Å from a 5-fold site of Ga, with 5 O at 1.99 to 2.50 Å.", "relaxation_energy_eV": {"HSE06": 0.89, "DD-r²SCAN": 0.94, "HISS": 1.03, "r²SCAN": 0.72}, "phonon_energy_meV": {"HSE06": 29, "DD-r²SCAN": 31, "HISS": 32, "r²SCAN": 27}, "Huang_Rhys_factor": {"HSE06": 25.0, "DD-r²SCAN": 26.0, "HISS": 28.0, "r²SCAN": 20.0}}], "electron_capture": {"reaction": "Au_Ga(+1) + e⁻ → Au_Ga(0)", "centre": "attractive", "energy_released_eV": {"HSE06": 2.33, "DD-r²SCAN": 2.85, "HISS": 2.95, "r²SCAN": 1.77}, "Marcus's_barrier_eV": {"HSE06": 0.63, "DD-r²SCAN": 1.03, "HISS": 0.97, "r²SCAN": 0.58}, "emitted_light_eV": {"HSE06": 1.44, "DD-r²SCAN": 1.92, "HISS": 1.93, "r²SCAN": 1.05}, "its_width_at_0_K_eV": {"HSE06": 0.45, "DD-r²SCAN": 0.45, "HISS": 0.47, "r²SCAN": 0.42}, "absorbed_light_that_frees_the_carrier_eV": {"DD-r²SCAN": 3.74, "HISS": 3.92}, "doubts_on_the_cross_section": "An attractive centre often captures much faster through its hydrogen-like states.", "direct_multiphonon_cross_section_at_300_K_cm²": {"HSE06": 1.4e-21, "DD-r²SCAN": "under 1e-24", "HISS": "under 1e-24", "r²SCAN": 2e-19}, "in_HSE06": {"coupling_eV_per_u½Å": 0.0043, "coupling_taken_at": "Au_Ga(0)", "Sommerfeld_factor_at_300_K": 6.9, "coefficient_at_300_K_cm³_per_s": 3.2e-14, "cross_section_cm²": {"150 K": 1.3e-22, "450 K": 1.3e-20}, "its_activation_energy_near_300_K_eV": 0.13}}, "hole_capture": {"reaction": "Au_Ga(0) + h⁺ → Au_Ga(+1)", "centre": "neutral", "energy_released_eV": {"HSE06": 0.69, "DD-r²SCAN": 1.23, "HISS": 1.09, "r²SCAN": 0.02}, "barrier_rests_on_an_extended_curve_in": "DD-r²SCAN", "barrier_on_the_curves_eV": {"HSE06": 0.01, "DD-r²SCAN": 0.04, "HISS": 0.0}, "Marcus's_barrier_eV": {"HSE06": 0.01, "DD-r²SCAN": 0.03, "HISS": 0.0, "r²SCAN": 0.14}, "emitted_light_eV": {"DD-r²SCAN": 0.34, "HISS": 0.13}, "absorbed_light_that_frees_the_carrier_eV": {"HSE06": 1.58, "DD-r²SCAN": 2.17, "HISS": 2.12, "r²SCAN": 0.74}, "doubts_on_the_cross_section": "The coupling along the line is very weak, as it is where symmetry forbids it, so other vibrations, or a band just past the edge, may carry the capture.", "direct_multiphonon_cross_section_at_300_K_cm²": {"HSE06": 4.5e-18, "DD-r²SCAN": 2.5e-18, "HISS": 6.1e-18, "r²SCAN": 2.5e-20}, "its_range_among_the_hybrids_in_decades": 0.4, "in_HSE06": {"coupling_eV_per_u½Å": 0.0005, "coupling_taken_at": "Au_Ga(+1)", "Sommerfeld_factor_at_300_K": 1.0, "coefficient_at_300_K_cm³_per_s": 3.7e-11, "cross_section_cm²": {"150 K": 7.3e-18, "450 K": 3.3e-18}, "its_activation_energy_near_300_K_eV": -0.02}}, "agreement_between_methods": {"the_level_lies": {"in the gap's lower half": "HSE06, DD-r²SCAN, HISS and r²SCAN"}, "the_lower_barrier_on_the_curves_is": {"the hole's": "HSE06, DD-r²SCAN, HISS and r²SCAN"}, "the_electron's_capture_is": {"inverted": "HSE06, DD-r²SCAN, HISS and r²SCAN"}, "the_hole's_capture_is": {"not inverted": "HSE06 and r²SCAN", "inverted": "DD-r²SCAN and HISS"}, "range_of_λ_among_the_hybrids_as_percent_of_its_mean": 15}, "atoms_in_HSE06": {"orbital_that_takes_the_carrier": "By Löwdin's projections at x = 0.5 and one k-point, which can make like atoms differ, it has 52% on O5 (mostly p) and 20% on Au1 (mostly d), and 1% on the half of the atoms that is furthest from the defect.", "bonds_and_near_distances_that_change_most_Å_from_+1_to_0": ["Au1–O5 2.241 → 2.499", "Ga1–O5 2.103 → 1.911", "Zn1–O5 2.003 → 1.908", "Zn1–O6 2.339 → 2.433", "Zn2–O5 2.002 → 1.909", "Zn2–O7 2.347 → 2.431"], "columns": "atom | place at x = 0, in Å from the defect's middle | move to x = 1, in Å | moments at x = 0 and 1, in μB | Bader charges likewise", "nearest_atoms": ["Au1 | 0.00 0.00 0.00 | -0.07 -0.04 0.00 | 0.25 0.00 | 1.35 1.22", "O1 | 0.10 0.06 1.97 | -0.02 -0.01 0.01 | 0.01 0.00 | -1.13 -1.16", "O2 | -1.47 1.33 -0.15 | -0.04 0.01 -0.02 | 0.05 0.00 | -1.15 -1.18", "O3 | 0.40 -1.94 -0.15 | -0.02 -0.04 -0.03 | 0.05 0.00 | -1.15 -1.18", "O4 | 0.17 0.10 -2.01 | -0.02 -0.01 0.01 | 0.01 0.00 | -1.15 -1.16", "O5 | 1.92 1.12 -0.30 | 0.15 0.08 -0.09 | 0.51 0.00 | -0.98 -1.30", "Ga1 | 1.85 1.07 -2.40 | 0.04 0.02 0.11 | 0.00 0.00 | 1.99 1.99", "Zn1 | 3.58 0.10 0.16 | -0.02 0.04 -0.01 | 0.02 0.00 | 1.37 1.35", "Zn2 | 1.88 3.07 0.16 | 0.03 -0.04 -0.01 | 0.02 0.00 | 1.37 1.35", "O6 | 3.46 0.09 -2.18 | 0.06 -0.04 -0.11 | 0.02 0.00 | -1.33 -1.35", "O7 | 1.80 2.96 -2.19 | -0.01 0.07 -0.10 | 0.02 0.00 | -1.33 -1.35"]}, "curves_in_HSE06": {"columns": "x | Q in u½Å | the cell's energy in eV above its own minimum, of Au_Ga(+1) | of Au_Ga(0). Brackets mark a point that the curve leaves out, as one charge's electrons are changing their state there or before it, and a dash one that wasn't obtained.", "points": ["-1.83 | -4.62 | 2.649 | (5.493)", "-1.42 | -3.57 | 1.442 | 3.857", "-0.97 | -2.45 | 0.628 | 2.494", "-0.49 | -1.24 | 0.150 | 1.398", "0.00 | 0.00 | 0.000 | 0.628", "0.25 | 0.63 | 0.037 | 0.355", "0.50 | 1.26 | 0.144 | 0.159", "0.75 | 1.89 | 0.321 | 0.040", "1.00 | 2.52 | 0.561 | 0.000", "1.47 | 3.70 | (0.971) | 0.148", "1.93 | 4.87 | – | 0.617", "2.39 | 6.01 | – | 1.420", "2.84 | 7.15 | – | 2.623"]}, "host_crystal": {"primitive_cell_Å": ["6.6346 0.0248 0.0275", "-1.6479 2.8543 0.0000", "1.6985 0.9806 8.6074"], "supercell_matrix": [[-2, -3, 1], [0, 3, -1], [-1, -3, -1]], "nearest_image_Å": 13.2, "means_over_directions_in_r²SCAN": {"optical_permittivity": 4.05, "static_permittivity": 11.9, "mean_longitudinal_optical_phonon_meV": 70}, "masses_of_one_band_and_valley_in_HSE06": {"electron": {"density_of_states": 0.25, "harmonic_mean": 0.25}, "hole": {"density_of_states": 2.1, "harmonic_mean": 1.7}}}, "run_times": ["HSE06 relaxation and search for lower electronic states in our DFT code, 3 runs (168 atoms): 21 to 42 s each on one H200.", "HSE06 in our DFT code: both charges' relaxations, the points of both curves, and the searches for lower electronic states (168 atoms): 198 s on one H200.", "HSE06 relaxation of the perfect supercell, and band edges in the primitive cell, in our DFT code (168 atoms): 20 s on one H200.", "HSE06 electron–phonon couplings with the band edges in our DFT code (168 atoms): 132 s on one H200.", "DD-r²SCAN in our DFT code: both charges' relaxations, the points of both curves, and the searches for lower electronic states (168 atoms): 285 s on one H200.", "DD-r²SCAN relaxation of the perfect supercell, and band edges in the primitive cell, in our DFT code (168 atoms): 27 s on one H200.", "HISS in our DFT code: both charges' relaxations, the points of both curves, and the searches for lower electronic states (168 atoms): 341 s on one H200.", "HISS relaxation of the perfect supercell, and band edges in the primitive cell, in our DFT code (168 atoms): 41 s on one H200.", "r²SCAN in our DFT code: both charges' relaxations, the points of both curves, and the searches for lower electronic states (168 atoms): 990 s on 32 vCPUs (AMD EPYC).", "r²SCAN relaxation of the perfect supercell, and band edges in the primitive cell, in our DFT code (168 atoms): 18 s on 32 vCPUs (AMD EPYC)."]}